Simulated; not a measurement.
{"series": "Capture at the levels of C_Si–P_Si in 4H-SiC", "what_changes": "the charge", "about": "These values are gathered from the members' own records, and the series may have further members that aren't given here. A pair of members is compared in the methods that have both. The methods disagree on it if two put it in opposite orders, each by more than any stated margin, and it's otherwise too close to tell if one is within that margin. Signs are counted likewise. A percentage is null where the mean size is within the margin. Agreement between methods doesn't show that they're right.", "quantities": [{"quantity": "the level above the valence band, in eV", "methods_and_checks": ["DFT, in supercells of 120 to 224 sites, with the screened hybrid HSE06, r²SCAN with 1/ε∞ of exact exchange (DD-r²SCAN), the middle-range hybrid HISS and plain r²SCAN. Each has its own band edges and its own curves, along the line between the two charges' minima. A small v is a vacancy. HSE06's levels passed their lab check, missing 55 measured ones, mostly in Si, Ge and GaN, by 0.13 eV on average (10% of the gap), while HISS's and r²SCAN's failed it. HSE06's differences within a host missed by 0.14 eV, nearly their own mean size, its only three in oxides were about 0.4 eV too shallow, and no gate oxide or silicon nitride was checked."], "members": [{"member": "(+1/0)", "note": "It lies on the quasi-cubic site of Si and the quasi-cubic site of Si. 0 is never the stable charge.", "HSE06": 3.0, "DD-r²SCAN": 2.99, "HISS": 3.25, "r²SCAN": 2.46}, {"member": "(0/-1)", "note": "It lies on the quasi-cubic site of Si and the quasi-cubic site of Si. 0 is never the stable charge.", "HSE06": 2.94, "DD-r²SCAN": 3.15, "HISS": 3.37, "r²SCAN": 2.57}], "agreement": {"margin": 0.03, "all methods": {"on_each_member's_sign": {"agree": 2, "disagree": 0}, "on_each_pair's_order": {"agree": 0}}, "DD-r²SCAN against HSE06": {"on_each_member's_sign": {"agree": 2, "disagree": 0}, "on_each_pair's_order": {"agree": 0}, "mean_difference": 0.1, "mean_absolute_difference_as_percent_of_the_mean_size": 3.7, "mean_absolute_difference_in_changes_between_members_as_percent_of_their_mean_size": 366.7}, "HISS against HSE06": {"on_each_member's_sign": {"agree": 2, "disagree": 0}, "on_each_pair's_order": {"agree": 0}, "mean_difference": 0.34, "mean_absolute_difference_as_percent_of_the_mean_size": 11.4, "mean_absolute_difference_in_changes_between_members_as_percent_of_their_mean_size": 300.0}, "r²SCAN against HSE06": {"on_each_member's_sign": {"agree": 2, "disagree": 0}, "on_each_pair's_order": {"agree": 0}, "mean_difference": -0.455, "mean_absolute_difference_as_percent_of_the_mean_size": 15.3, "mean_absolute_difference_in_changes_between_members_as_percent_of_their_mean_size": 283.3}}}, {"quantity": "the mean of the two charges' relaxation energies, in eV", "methods_and_checks": ["DFT, in supercells of 120 to 224 sites, with the screened hybrid HSE06, r²SCAN with 1/ε∞ of exact exchange (DD-r²SCAN), the middle-range hybrid HISS and plain r²SCAN. Each has its own band edges and its own curves, along the line between the two charges' minima. A small v is a vacancy. These missed their lab check: 20 in HSE06, mostly in GaN, were too large by 0.17 eV on average (53% of their mean), as an offset and not a factor, though changes within a host were good to 28%."], "members": [{"member": "(+1/0)", "note": "It lies on the quasi-cubic site of Si and the quasi-cubic site of Si. 0 is never the stable charge. HSE06's, DD-r²SCAN's, HISS's and r²SCAN's rest on an extended curve.", "HISS": 1.38}, {"member": "(0/-1)", "note": "It lies on the quasi-cubic site of Si and the quasi-cubic site of Si. 0 is never the stable charge.", "HSE06": 0.66, "DD-r²SCAN": 0.74, "HISS": 0.79, "r²SCAN": 0.62}]}, {"quantity": "the classical barrier to capturing an electron, in eV, where the level is in the gap and the curves give one under 2.5", "methods_and_checks": ["DFT, in supercells of 120 to 224 sites, with the screened hybrid HSE06, r²SCAN with 1/ε∞ of exact exchange (DD-r²SCAN), the middle-range hybrid HISS and plain r²SCAN. Each has its own band edges and its own curves, along the line between the two charges' minima. A small v is a vacancy. These missed their lab check: half of 16 in HSE06 were 0.12 to 2.3 eV where the measured activation energy is under 0.09, so a high one doesn't show that the real capture is slow."], "members": [{"member": "(+1/0)", "note": "It lies on the quasi-cubic site of Si and the quasi-cubic site of Si. 0 is never the stable charge. HSE06's, DD-r²SCAN's, HISS's and r²SCAN's rest on an extended curve."}, {"member": "(0/-1)", "note": "It lies on the quasi-cubic site of Si and the quasi-cubic site of Si. 0 is never the stable charge.", "HSE06": 0.07, "DD-r²SCAN": 0.04, "HISS": 0.06}]}, {"quantity": "the classical barrier to capturing a hole, in eV, where the level is in the gap and the curves give one under 2.5", "methods_and_checks": ["DFT, in supercells of 120 to 224 sites, with the screened hybrid HSE06, r²SCAN with 1/ε∞ of exact exchange (DD-r²SCAN), the middle-range hybrid HISS and plain r²SCAN. Each has its own band edges and its own curves, along the line between the two charges' minima. A small v is a vacancy. These missed their lab check: half of 16 in HSE06 were 0.12 to 2.3 eV where the measured activation energy is under 0.09, so a high one doesn't show that the real capture is slow."], "members": [{"member": "(+1/0)", "note": "It lies on the quasi-cubic site of Si and the quasi-cubic site of Si. 0 is never the stable charge. HSE06's rests on an extended curve."}, {"member": "(0/-1)", "note": "It lies on the quasi-cubic site of Si and the quasi-cubic site of Si. 0 is never the stable charge. HSE06's, DD-r²SCAN's, HISS's and r²SCAN's rest on an extended curve."}]}]}